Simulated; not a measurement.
{"step": "Rh(C2H4)2(Cp)* → Rh(cyclo[CCHCHCHCH])(C2H4)2* + H*", "covered_by": "(Cp)*, 3 in the cell, or 1.7 a nm²", "abbreviations": {"Cp": "cyclopentadienyl, C5H5"}, "face": "Rh(211)", "about": "Part of a network of reactions for the thermal atomic layer deposition of Rh on itself. The slab was cut from the crystal at rev-vdW-DF2's lattice (a = 3.811 Å), and is 8.4 Å thick, with its lowest 50% of atoms held. It has (111) terraces three atoms wide, between (100) steps. In rev-vdW-DF2's tests of this slab with Cl, CO and an adatom, a finer k-mesh than the energies' moved an energy of adsorption by up to 0.02 eV (1.3%), a wider cell (where the site was the same) by 0.006 eV (0.4%), and more held layers by 0.03 eV (1.7%), where the percentages are of those energies' mean size. The clean slab has no moment in rev-vdW-DF2, but r²SCAN+rVV10 has a magnetic state that is 2 meV an atom lower, which isn't used.", "method": "Plane-wave PAW DFT in our DFT code. rev-vdW-DF2 made the structures and vibrations, from starts that learned potentials proposed, and r²SCAN+rVV10, optB88-vdW and RPBE are single points on those structures. optB88-vdW is close kin to rev-vdW-DF2, so their agreement shows little. RPBE has no dispersion, so it binds large fragments too weakly, to the slab and to each other. A star marks what is adsorbed. Energies are electronic, with no zero-point energy unless they say so. PET-MAD ran with D3 dispersion. The slab is Rh120, with its lowest 60 atoms held, in a cell of 1.78 nm² by 25 Å, with a dipole correction. Its k-mesh is 2×2 shifted for structures and 2×2 shifted for energies, which are extrapolated from a Gaussian smearing of 0.2 eV. Each energy had a search for lower electronic states. rev-vdW-DF2's also tested for a magnet, and the other methods have spin only where it found one. In a bond or a structure the slab's atoms are marked (s) and the layer's (l), and z is from the slab's highest atom under the layer alone. Atoms count as bonded within 1.22 times the sum of their covalent radii plus 0.1 Å, and hollows of different stacking aren't told apart. Wavenumbers are with the slab held still, so by the reduced mass the stretch of a bond to one of its atoms is too low, by up to about half where that atom is much the lighter. The layer is held still too, so the stretch of a heavy atom's bond to one of its light atoms can be several times too low. The layer's copies are spectators, and whatever the equation names is added to them. Every structure has that same count, which stay whole on the slab but are arranged anew, and its energy is taken against the layer alone, as its own search arranged it, which needn't be the lowest way. What is added can squeeze the spectators into the rest of a small cell, which can cost more than on a wide face at this coverage. Only a metal atom that is added, bare or in a complex, may bond to spectators, and not if one of its ligands is their like. Any other bond to one counts as another species, and so as another step. Whether such a layer would form, or last at a process's temperature, isn't tested here. Each reactant and product is at its lowest found, in a cell of its own with the whole layer. But Rh(C2H4)2(Cp)* was sought by landing the free molecule, so a lower form may lie behind a barrier. A path may pass through such a form, and the values still count from the given one.", "the_layer_alone_in_rev-vdW-DF2": {"copies_by_their_bonds": {"C to 1 Rh (×5)": 3}}, "search": "The learned potential PET-MAD began 18 scans and 40 guesses with the bonds half made, tried tops in 64 further arrangements of the spectators, and refined the lowest. DFT tried 3 of its lowest paths, and a lower one may exist. Moves between sites, of the spectators too, are taken to be faster than the step.", "known_errors": ["Against 15 barriers of small molecules on Ru, Rh, Ir and NiAl, derived from measurements (three are those of functionals that match molecular beams, one of them RPBE), the mean absolute error was 0.41 eV (46% of the mean size) in rev-vdW-DF2, 0.50 (55%) in r²SCAN+rVV10, 0.35 (39%) in optB88-vdW and 0.16 (18%) in RPBE. On average rev-vdW-DF2 put the 7 from the gas 0.56 eV (77%) too low, the 5 splittings on the surface 0.29 eV (31%) too low and the 3 recombinations 0.28 eV (22%) too high. In rev-vdW-DF2, 29 differences between them of over 0.2 eV (0.87 on average) were 58% off, and 86% had the right sign. So rev-vdW-DF2 missed our pass mark (0.2 eV and 25%, with differences under 50% off and 85% right in sign). RPBE met it. Trends between faces are barely tested. No measured case had a halogen, a precursor or a large ligand, or was on Mo or a silicide.", "In all 26 whole reactions that were checked against tabulated enthalpies (of metal halides, carbonyls and RuO₄), all four methods put the way from the gaseous precursor to the film too far uphill, by a mean 1.6 to 1.9 eV a molecule (47% to 57% of the mean size). Their spread doesn't show this error, and how it's shared among the steps is unknown.", "That check is of clean faces. Among spectators only two values were checked, water's binding among O on Ru and CO's barrier to burning among O on Rh (with 0.44 of a layer, against the measured 0.5), and the mean absolute error was 0.18 eV (20% of the mean size) in rev-vdW-DF2, 0.33 (37%) in r²SCAN+rVV10, 0.18 (21%) in optB88-vdW and 0.27 (30%) in RPBE. These are too few for a pass.", "A lower arrangement may exist. A fragment that is no step's reactant has seldom had such a start.", "Of 161 random states and tops on covered faces, a search twice as long from another seed found one lower by over 0.1 eV for 29 (18%), by 1.12 eV at most, and only a higher one for 25. It found one for 1 of the 2 that had none.", "In 14 random cases with no spin in the narrower cells, VASP's r²SCAN+rVV10 gave the saddles' heights over their two ends within 0.008 eV of this program's on average (1.0% of their mean size), and 0.04 eV at worst."], "outcome": "The top is a saddle that was converged on DFT's forces, with a negative curvature along its mode. DFT relaxations from its two sides gave the structures before and after it. Those could stop at 0.05 eV/Å, so either may be a shelf and no true minimum.", "top_above_the_reactants_eV": {"covered": {"rev-vdW-DF2": 0.79, "r²SCAN+rVV10": 0.77, "optB88-vdW": 0.92, "RPBE": 0.91, "range": "0.15 eV, 18% of their mean size (0.15 eV without RPBE)"}}, "top_above_the_free_molecule_eV": {"covered": {"rev-vdW-DF2": -1.88, "r²SCAN+rVV10": -2.5, "optB88-vdW": -1.62, "RPBE": 1.8, "range": "4.30 eV, 221% of their mean size (0.88 eV without RPBE)", "signs": "differ, but only by RPBE's"}}, "entrance": "PET-MAD pressed the molecule through the layer onto the slab and lifted it off in several ways, and DFT relaxed only the highest point of the lowest one or two, with the height of its centre held and springs that keep its bonds from stretching far, which can raise it. A point whose layer then moved by over 0.8 Å is passed over, so the easiest way in may be lower. It lay 5.0 Å from the slab, and at -0.27 eV against the free molecule in rev-vdW-DF2. So no clear barrier over the gas was seen, but the potential may hide one further in.", "rates": {"about": "By transition-state theory, at kT/h over the highest in free energy of the top and the two sides, with no tunnelling, diffusion or count of equivalent paths. Where two fragments meet, a constant is per site, and is to be multiplied by both coverages. The adsorbate's atoms vibrate harmonically on a rigid slab, with imaginary modes and those under 50 cm⁻¹ raised to that, which understates the entropy of what is loosely bound. They leave out the layer's own vibrations and the entropy of its arrangements. The products apart have no energy here, so no rise to them is counted.", "°C": [200, 300, 400], "forward": {"rev-vdW-DF2_zero_point_change_to_the_top_eV": -0.17, "rev-vdW-DF2_prefactor_over_the_top_at_300_°C_per_s": "2.0e+13", "log10_rate_constant_per_s": {"rev-vdW-DF2": [6.5, 7.8, 8.7], "r²SCAN+rVV10": [6.8, 8.0, 8.9], "optB88-vdW": [5.1, 6.6, 7.7], "RPBE": [5.3, 6.8, 7.8], "range": [1.7, 1.4, 1.2], "range_without_RPBE": [1.7, 1.4, 1.2]}}, "from_the_gas": {"about": "Of an ideal gas that is trapped at every collision, and then either leaves or takes this step, on 15 sites a nm². It assumes a free way to where the path begins, which may be a ready hole in the layer, so the real chance may be orders of magnitude lower.", "collisions_per_site_and_s_at_10_Pa": [5400.0, 4900.0, 4500.0], "log10_chance_per_collision_if_the_way_in_is_free": {"rev-vdW-DF2": [0.0, 0.0, 0.0], "r²SCAN+rVV10": [0.0, 0.0, 0.0], "optB88-vdW": [0.0, 0.0, 0.0], "RPBE": [-23.0, -20.0, -17.8], "range": [23.0, 20.0, 17.8], "range_without_RPBE": [0.0, 0.0, 0.0]}}}, "in_rev-vdW-DF2": {"apart": {"Rh(C2H4)2(Cp)*": "Rh to 5 Rh; C to 1 Rh (×5)", "H*": "H to 2 Rh"}, "along_the_path": {"before": {"eV_against_the_top_on_the_structures_mesh": -0.79, "parting_C22–H23_Å": 1.1, "bonded": "Rh to 5 Rh; C to 1 Rh (×5)"}, "top": {"eV_against_the_top_on_the_structures_mesh": 0.0, "parting_C22–H23_Å": 1.62, "bonded": "Rh to 5 Rh; C to 1 Rh (×4); C to 2 Rh; H to 1 Rh"}, "after": {"eV_against_the_top_on_the_structures_mesh": -0.46, "parting_C22–H23_Å": 2.75, "bonded": "Rh to 5 Rh; C to 1 Rh (×3); C to 2 Rh (×2); H to 3 Rh"}}, "at_the_top": {"bonds_to_the_slab_Å": {"Rh1–Rh(s)": [2.66, 2.69, 2.73, 2.75, 2.76], "C8–Rh(s)": [2.12], "C16–Rh(s)": [2.27], "C18–Rh(s)": [2.05], "C20–Rh(s)": [2.26], "C22–Rh(s)": [1.99, 2.43], "H23–Rh(s)": [1.63]}, "own_bonds_Å": {"Rh1–C2": 2.17, "Rh1–C5": 2.19, "C2–C5": 1.4, "Rh1–C11": 2.21, "C8–C11": 1.46, "Rh1–C14": 2.15, "C14–C16": 1.49, "C16–C18": 1.47, "C18–C20": 1.47, "C14–C22": 1.49, "C20–C22": 1.44}, "bader_charge_e": -0.46, "bader_charges_e": {"Rh1": 0.27, "C2": -0.1, "C5": -0.1, "C8": -0.12, "C11": -0.09, "C14": -0.09, "C16": -0.12, "C18": -0.1, "C20": -0.11, "C22": -0.14}, "work_function_eV": {"the_layer_alone": 4.18, "with_it": 3.91}, "wavenumbers_cm-1": "835i 77 87 99 123 130 141 168 189 204 217 252 302 310 324 336 367 378 410 428 470 502 571 585 638 718 729 738 763 768 794 806 851 876 887 896 922 927 932 949 1007 1014 1031 1077 1096 1146 1155 1184 1205 1230 1271 1291 1364 1381 1432 1456 1791 2860 2899 2918 2977 2993 3002 3004 3027 3041 3047 3076 3092", "to_the_nearest_spectators_Å": ["H10–H(l) 1.89", "H3–H(l) 2.02", "H9–H(l) 2.58"]}}, "notes": ["The clean face's top is no saddle.", "In RPBE the reactant lies above the free molecule at this structure, so barriers and rates from that state mean little there."], "doubts": ["Some of these results are doubtful; see the notes after them."], "notes_on_the_results": {"doubts": ["Rh(C2H4)2(Cp)* has a ring that lies on the surface, and holds its Rh by only one carbon, so it's well on the way to splitting.", "In rev-vdW-DF2 2 of 6 starts of Rh(C2H4)2(Cp)* didn't stay as they were. The lowest of those became Rh(C2H4)(Cp)* + C2H4*, 0.33 eV below the given state, which may be short-lived.", "Rh(C2H4)2(Cp)* on the clean face has a ring that lies on the slab, and holds its Rh by only one carbon, so it's well on the way to splitting.", "In rev-vdW-DF2 3 of 4 starts of Rh(C2H4)2(Cp)* on the clean face didn't stay as they were. The lowest of those became Rh(C2H4)* + (Cp)* + C2H4*, 1.59 eV below the given state, which may be short-lived."]}, "run_times": ["a search for a fragment's layers with the learned potential PET-MAD (220 atoms): 8,551 s on 16 vCPUs (AMD EPYC).", "anneals by molecular dynamics, and relaxations with a learned potential, and not DFT (150 atoms): 144 s on one shared H100.", "relaxations with a learned potential, and not DFT (150 atoms): 2 s on one shared H100.", "rev-vdW-DF2 relaxation of a slab in our DFT code, 5 runs (150 atoms): 274 to 1,028 s each on 16 vCPUs (AMD EPYC).", "rev-vdW-DF2 single point on a slab in our DFT code, with a search for lower electronic states, 4 runs (150 to 173 atoms): 117 to 936 s each on 16 vCPUs (AMD EPYC, Intel Xeon).", "a search for a fragment's poses with the learned potential PET-MAD (143 atoms): 2,230 s on 16 vCPUs (AMD EPYC).", "a search for a step's saddles with the learned potential PET-MAD, 2 runs (143 to 173 atoms): 2,086 to 2,163 s each on 16 vCPUs (AMD EPYC).", "a search for a fragment's poses among spectators with the learned potential PET-MAD (173 atoms): 2,167 s on 16 vCPUs (Intel Xeon).", "rev-vdW-DF2 search for a saddle and its ends in our DFT code, with the learned potential PET-MAD choosing the steps (173 atoms): 3,392 s on 16 vCPUs (AMD EPYC).", "r²SCAN+rVV10 single point on a slab in our DFT code, with a search for lower electronic states, 2 runs (150 to 173 atoms): 335 to 415 s each on 16 vCPUs (AMD EPYC).", "optB88-vdW single point on a slab in our DFT code, with a search for lower electronic states, 2 runs (150 to 173 atoms): 175 to 198 s each on 16 vCPUs (Intel Xeon).", "RPBE single point on a slab in our DFT code, with a search for lower electronic states, 2 runs (150 to 173 atoms): 78 to 207 s each on 16 vCPUs (AMD EPYC, Intel Xeon).", "rev-vdW-DF2 force constants of an adsorbate by finite differences in our DFT code, 4 runs (173 atoms): 1,893 to 4,283 s each on 16 vCPUs (AMD EPYC, Intel Xeon)."]}